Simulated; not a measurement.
{"formula": "LaY14Zr", "space_group": "P4/mmm", "property": "magnetic moments under pressure", "method": {"name": "r²SCAN, from cells of slightly less and more volume with the shape and atoms relaxed, at 0 K", "program": "dft", "known_error": "In our tests of r²SCAN on three strongly magnetic metals, the net moment's fall with pressure was within 12% of the measured one in two of them, but three times too small in YFe₂, and in 29 crystals whose d ln m/d ln V was 1 or more, another meta-GGA found no magnetic order in half, and typically differed by a factor of two in the rest."}, "notes": ["The remaining notes are on the crystal's structure and ground state.", "r²SCAN can give a metal moments that are too large, or that the real one lacks, and can choose the wrong order."], "values": {"log_moment_slope_with_log_volume": 0.62, "hydrostatic_bulk_modulus_GPa": 40.0}, "structure": {"cell": {"a": 7.363, "c": 9.741}, "sites": [["La", "1a", 0, 0, 0], ["Y", "1b", 0, 0, 0.5], ["Y", "1d", 0.5, 0.5, 0.5], ["Y", "2e", 0, 0.5, 0.5], ["Y", "2f", 0, 0.5, 0], ["Y", "8r", 0.2565, 0.2565, 0.242], ["Zr", "1c", 0.5, 0.5, 0]], "relaxed_in": "r²SCAN", "starting_structure": "a calculated one from the Alexandria database"}, "ground_state": {"method": "r²SCAN", "program": "dft", "energy_above_hull_meV_per_atom": 81, "magnetic_order": "antiferromagnetic"}, "notes_on_the_results": {"notes": ["With 2% less and more volume (steps of 0.02 in ln V), and the shape and atoms relaxed, in the same magnetic order, the pressure changes by +0.82 and −0.78 GPa, which is a bulk modulus of 40.0 GPa. Each 1% of volume changes a by 0.38% and c by 0.25%.", "The integral of the spin density's size, which is 0.76 μB per atom, changes by −1.34% when squeezed and by +1.14% when stretched, so d ln m/d ln V is 0.62."]}, "run_times": {"this_property": ["r²SCAN relaxation in a fixed cell, 5 runs (64 atoms, 75 k-points, spin-polarised): from 4.0 min (1 step) to 7.3 min (3 steps) on 16 vCPUs (AMD EPYC), summing to 28 min."]}}